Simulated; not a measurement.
{"formula": "Fr3KTe2O8", "space_group": "P-3m1", "property": "refractive index and optical absorption", "method": {"name": "r²SCAN by independent particles, moved to HSE06's gap, without excitons, local fields, phonons or spin–orbit coupling", "program": "dft", "known_error": "In our tests on 54 crystals with direct gaps over 1.2 eV, it missed the refractive index measured below the gap by 3% on average, while Abbe numbers were about a quarter too high, and absorption near the edge was often only half the measured."}, "notes": ["If p, d or f levels of Te form a band edge, spin–orbit coupling mixes them, which can brighten a weak or forbidden transition, though not one that parity forbids.", "The remaining notes are on the crystal's structure and ground state.", "Nearly all the compounds of Fr from which the hull is built are copies of like elements' compounds, so a missing competing phase is likelier than usual.", "The gap in r²SCAN is typically 20 to 30% too narrow, by our tests."], "caution": "Some of these results are doubtful; see the notes after them.", "structure": {"cell": {"a": 6.649, "c": 8.552}, "sites": [["Fr", "1a", 0, 0, 0], ["Fr", "2d", "1/3", "2/3", 0.3317], ["K", "1b", 0, 0, 0.5], ["Te", "2d", "1/3", "2/3", 0.7778], ["O", "2d", "1/3", "2/3", -0.0102], ["O", "6i", 0.1854, 0.8146, 0.7001]], "relaxed_in": "r²SCAN", "starting_structure": "a guess, made by putting other elements into another crystal's structure, with its cell estimated from like compounds, by learned potentials and a fit to DFT's volumes"}, "values": {"refractive_index_at_long_wavelengths": 1.7, "electronic_permittivity": 2.88, "refractive_index_at_589_nm": 1.72, "refractive_index_at_589_nm_by_polarisation": {"across c": 1.71, "along c": 1.75}, "birefringence_at_long_wavelengths": 0.033, "birefringence_at_589_nm": 0.036, "abbe_number": 39, "onset_of_direct_absorption_at_1_per_μm_eV": 5.1, "onset_above_band_gap_eV": 0.42, "onset_of_direct_absorption_at_10_per_μm_eV": 5.46, "direct_absorption_at_589_nm_per_μm": 0, "efficiency_of_an_ideal_solar_cell_0.5_μm_thick_by_direct_absorption_percent": 0.0}, "ground_state": {"method": "r²SCAN", "program": "dft", "energy_above_hull_meV_per_atom": 2, "magnetic_order": "none"}, "notes_on_the_results": {"notes": ["Every transition is moved up by 1.15 eV, which makes the least direct gap 4.73 eV, as in HSE06. The band gap in HSE06 is 4.68 eV, and without phonons nothing is absorbed between the two.", "The transition across r²SCAN's least direct gap, at Γ, is weak: its Kane energy 2|p|²/m is 0.05 eV, as a mean over polarisations (0.07 across c and 0.00 along c). That is summed over the 2 transitions within about 0.03 eV of the lowest. The first transition at that point whose mean Kane energy is 1 eV or more lies 0.37 eV higher.", "Direct absorption that is under 1 per μm, but can still matter in a thick piece, begins at the least direct gap of 4.73 eV.", "The polarisations' onsets lie close together: their spread, from where one reaches 1 per μm to where all do, is 0.07 eV.", "Up to 12 eV, the mean ε₂, smoothed by 0.1 eV, has peaks of 4.2 at 6.3 eV and 3.7 at 9.1 eV.", "Spin–orbit coupling, which is left out, narrows the least direct gap by 0.11 eV, and may move the onsets by as much.", "The onsets share the error of HSE06's gap. In our tests on crystals other than halides to which it gave 4 to 6 eV, HSE06 missed 14 measured band gaps by 0.4 eV on average, nearly always too narrow, and 28 edges of absorption by as much, either way."]}, "run_times": {"this_property": ["HSE06 single point with band energies (14 atoms, 18 k-points, bands at 2 k-points): 10 s on 16 vCPUs (AMD EPYC).", "r²SCAN single point with independent-particle optics, 2 runs (14 atoms, 72 k-points): 36 s (1 k-point for the optics, 32 empty bands) and 18 min (61 empty bands, k·p interpolation between the k-points) on 4 vCPUs (Intel Xeon).", "Together these used 77 vCPU-minutes."]}}